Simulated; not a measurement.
{"formula": "FeIrGa", "space_group": "P-62m", "property": "electric field gradients and quadrupole couplings", "method": {"name": "r²SCAN", "program": "dft", "known_error": "These runs use the DFT code's usual PAW data, as the ground state did."}, "notes": ["The gradients are for atoms at rest. Vzz is the tensor's principal value of largest size. A coupling is the size of eQVzz/h, for the isotope's tabulated quadrupole moment Q (Stone, IAEA, INDC(NDS)-0833, 2021). A site's number counts its element's sites in the structure's order.", "Spin–orbit coupling is left out, which can move the gradients at and beside Ir. In our tests it moved some heavy elements' by next to nothing, and Bi's in Bi₂Se₃ by over half.", "The gradients are those of the magnetic state, whose order, uneven filling of the orbitals or slight distortion can give a site a gradient or an asymmetry that the structure's symmetry forbids. Where it makes a site's atoms differ, the largest is given. An NQR line leaves out the hyperfine field of that order, which would split it.", "The remaining notes are on the crystal's structure and ground state.", "r²SCAN puts the magnetic metals Cr, Fe and Co too low in energy beside many of their compounds, so one that has been made can seem unstable, most of all where that element is among its competing phases.", "r²SCAN can give a metal moments that are too large, or that the real one lacks, and can choose the wrong order."], "caution": "Some of these results are doubtful; see the notes after them.", "structure": {"cell": {"a": 7.158, "c": 2.84}, "sites": [["Fe", "3f", 0.3751, 0, 0], ["Ir", "1a", 0, 0, 0], ["Ir", "2d", "1/3", "2/3", 0.5], ["Ga", "3g", 0.7049, 0, 0.5]], "relaxed_in": "r²SCAN", "starting_structure": "a calculated one from the Alexandria database"}, "values": {"sites": {"Fe": {"Vzz_1e21_V_per_m2": 3.13, "asymmetry": 0.28}, "Ir1": {"Vzz_1e21_V_per_m2": -5.81, "asymmetry": 0.0, "Vzz_axis": "along c (towards a neighbouring Ir)", "isotope": "191Ir", "quadrupole_coupling_size_MHz": 115, "highest_NQR_line_MHz": 57.3}, "Ir2": {"Vzz_1e21_V_per_m2": -1.48, "asymmetry": 0.0, "Vzz_axis": "along c", "isotope": "191Ir", "quadrupole_coupling_size_MHz": 29.2, "highest_NQR_line_MHz": 14.6}, "Ga": {"Vzz_1e21_V_per_m2": 8.56, "asymmetry": 0.49, "isotope": "69Ga", "quadrupole_coupling_size_MHz": 35.4, "highest_NQR_line_MHz": 18.4}}}, "ground_state": {"method": "r²SCAN", "program": "dft", "energy_above_hull_meV_per_atom": 83, "magnetic_order": "ferromagnetic"}, "notes_on_the_results": {"notes": ["By Löwdin's projections in the DFT code, Ir1's d orbitals hold 8.14 electrons, and dxy + dx²−y² − (dxz + dyz)/2 − dz² is +0.02, with z along the axis of Vzz; Ir2's d orbitals hold 8.14 electrons, and dxy + dx²−y² − (dxz + dyz)/2 − dz² is +0.02, with z along the axis of Vzz. These counts move charge from anions to cations, so they compare only between sites with like neighbours, and to about 0.03 electron. A positive imbalance makes Vzz more positive, but uneven p orbitals, which aren't counted, often outweigh it.", "The gradient at Ir1 and Ir2 is less sure than the known error says.", "At Fe and Ga, a coarser mesh of k-points may change the gradient by up to a quarter, or by 0.04 × 10²¹ V/m² where it is small."]}, "run_times": {"this_property": ["r²SCAN single point with electric field gradients (9 atoms, 4,176 k-points, spin-polarised): 1.8 min on 16 vCPUs (Intel Xeon).", "r²SCAN single point with electric field gradients on a coarser k-mesh as a check (9 atoms, 1,782 k-points, spin-polarised): 2.6 min on 4 vCPUs (Intel Xeon).", "r²SCAN single point (9 atoms, 833 k-points, spin-polarised): 2.3 min on 4 vCPUs (AMD EPYC).", "Together these used 48 vCPU-minutes."]}}